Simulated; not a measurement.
{"formula": "LaInGeS4", "space_group": "P2_1", "property": "Seebeck coefficient against doping and temperature", "of": {"carriers": "electrons"}, "method": {"name": "Boltzmann equation at a constant relaxation time, on r²SCAN's bands with spin–orbit coupling and without rVV10", "program": "The DFT code and BoltzTraP2 26.3.1", "known_error": "In our only tests with gaps over 1 eV in r²SCAN, on three oxides and TiCoSb, whose gaps reach 2.2 eV, it fell short of all 14 measured coefficients, typically by a third. Our checks add no k-points between the lines that a note describes, so a value can occasionally be off by several times what they show, above all where many bands cross near an edge, as in a supercell."}, "notes": ["Each mass is that of one parabolic band with as many electrons and the same conductivity or Seebeck coefficient.", "The values without an axis are for grains of all orientations side by side. In so low a symmetry the axes are the conductivity's principal ones, which are found anew at each doping and temperature.", "While one sign of carrier conducts, the coefficient depends on how the relaxation time changes with energy, and not on its length. The second set of values has scattering in proportion to the density of states, which in doped crystals missed measurements by more, nearly always falling short, and sometimes had the wrong sign.", "The highest power factor is sought among the dopings of 10¹⁷ to 10²¹ per cm³ that give the coefficient the carriers' own sign, and leave the Fermi level within 0.5 eV of the gap.", "Doping only moves the Fermi level in the static crystal's bands, which is crude at 10²¹ per cm³. Phonon drag and polarons are left out, and whether the crystal can be so doped or so heated isn't calculated.", "The remaining notes are on the crystal's structure and ground state.", "The gap in r²SCAN+rVV10 is typically 20 to 30% too narrow, by our tests."], "caution": "The crystal's structure or ground state is in some doubt; see the notes after the results.", "structure": {"cell": {"a": 6.658, "b": 6.712, "c": 8.517, "beta": 107.42}, "sites": [["La", "2a", 0.2355, 0, 0.0554], ["In", "2a", 0.2801, 0.0933, 0.5676], ["Ge", "2a", 0.2111, 0.5316, 0.8064], ["S", "2a", 0.0244, 0.2744, 0.2364], ["S", "2a", 0.0147, 0.2599, 0.7778], ["S", "2a", 0.4046, 0.5675, 0.0688], ["S", "2a", 0.4103, 0.5181, 0.6423]], "relaxed_in": "r²SCAN+rVV10", "starting_structure": "a calculated one from the Open Quantum Materials Database"}, "values": {"net_doping_per_cm3": [1e+18, 1e+19, 1e+20, 1e+21], "seebeck_coefficient_microvolt_per_K": {"300 K": [-566, -370, -187, -40], "600 K": [-650, -452, -257, -74], "900 K": [-688, -490, -292, -100]}, "seebeck_coefficient_with_scattering_by_density_of_states_microvolt_per_K": {"300 K": [-473, -280, -123, -33], "600 K": [-595, -398, -212, -58], "900 K": [-650, -452, -258, -78]}, "seebeck_coefficient_by_axis_microvolt_per_K": {"best conducting": {"300 K": [-570, -375, -194, -46], "600 K": [-660, -462, -266, -84], "900 K": [-699, -500, -303, -111]}, "second": {"300 K": [-553, -356, -170, -45], "600 K": [-627, -429, -232, -74], "900 K": [-664, -466, -268, -97]}, "third": {"300 K": [-582, -386, -203, -24], "600 K": [-663, -465, -268, -51], "900 K": [-694, -496, -297, -77]}}, "conductivity_over_relaxation_time_1e18_per_ohm_m_s": {"300 K": [0.029, 0.29, 2.8, 20], "600 K": [0.024, 0.24, 2.3, 18], "900 K": [0.021, 0.2, 2.0, 16]}, "conductivity_over_relaxation_time_by_axis_1e18_per_ohm_m_s": {"best conducting": {"300 K": [0.039, 0.39, 3.7, 30], "600 K": [0.034, 0.34, 3.3, 28], "900 K": [0.03, 0.3, 2.9, 25]}, "second": {"300 K": [0.032, 0.32, 2.9, 15], "600 K": [0.023, 0.22, 2.1, 14], "900 K": [0.017, 0.17, 1.6, 12]}, "third": {"300 K": [0.017, 0.17, 1.7, 14], "600 K": [0.016, 0.16, 1.6, 13], "900 K": [0.014, 0.14, 1.4, 11]}}, "undoped_seebeck_coefficient_microvolt_per_K": {"900 K": 145}, "undoped_seebeck_coefficient_with_scattering_by_density_of_states_microvolt_per_K": {"900 K": 271}, "undoped_seebeck_coefficient_by_axis_microvolt_per_K": {"best conducting": {"900 K": 571}, "second": {"900 K": -466}, "third": {"900 K": 139}}, "undoped_conductivity_over_relaxation_time_1e18_per_ohm_m_s": {"900 K": 0.0002}, "undoped_conductivity_over_relaxation_time_by_axis_1e18_per_ohm_m_s": {"best conducting": {"900 K": 0.00026}, "second": {"900 K": 0.00018}, "third": {"900 K": 0.00015}}, "undoped_carriers_of_each_sign_per_cm3": {"900 K": 4200000000000000.0}, "fermi_level_above_the_conduction_band_bottom_eV": {"300 K": [-0.1, -0.04, 0.04, 0.18], "600 K": [-0.26, -0.14, -0.02, 0.17], "900 K": [-0.45, -0.27, -0.08, 0.16]}, "conductivity_mass_in_electron_masses": {"300 K": [0.96, 0.96, 1.0, 1.4], "600 K": [1.2, 1.2, 1.2, 1.6], "900 K": [1.4, 1.4, 1.4, 1.8]}, "seebeck_mass_in_electron_masses": {"300 K": [1.8, 1.8, 1.9, 1.4], "600 K": [1.7, 1.7, 1.7, 1.3], "900 K": [1.5, 1.5, 1.5, 1.2]}, "highest_power_factor_over_relaxation_time_1e10_W_per_m_K2_s": {"300 K": 10, "600 K": 18, "900 K": 23}, "doping_at_that_power_factor_per_cm3": {"300 K": 2e+20, "600 K": 3e+20, "900 K": 4e+20}, "seebeck_coefficient_at_that_power_factor_microvolt_per_K": {"300 K": -152, "600 K": -175, "900 K": -182}, "gap_of_these_bands_eV": 1.73}, "ground_state": {"method": "r²SCAN+rVV10", "program": "dft", "energy_above_hull_meV_per_atom": 126, "magnetic_order": "none"}, "notes_on_the_results": {"notes": ["The bands have a gap of 1.73 eV, against a gap of 1.74 eV without spin–orbit coupling. r²SCAN puts empty f bands too low and filled ones too high, so these results would be unreliable if the narrow f bands of La lay near a band edge, which this calculation doesn't tell.", "Within 0.3 eV of their bottom, the conduction bands have minima at the zone-boundary point k = (0.5, 0, −0.5) (one valley) and at a point near k = (0.12, 0, −0.23) (2 valleys, 0.03 eV higher). Here k is in the reciprocal axes of the conventional cell. Valleys with a barrier of under 15 meV between them count as one. Where two bands cross, the interpolation can make the crossing look like a valley.", "The sums count the calculated bands' states within 1.2 eV of the band edges, with BoltzTraP2's limit on the Fermi function's argument (fd._FD_XMAX) set to 60. For the second set, our script finds the mean squared velocity at each energy in bins of 0.005 meV, on up to eight randomly shifted k-meshes.", "BoltzTraP2 interpolated the bands from 3,577 k-points that symmetry leaves distinct, and misses further points near the edges by about 1 meV. The crystal's lattice planes lie up to 8.1 Å apart, so each k-point near a band edge was put on a line of 16 across the zone, at right angles to those planes. As a check, the sums were repeated with lines of half as many, and with a Fourier series that is smoother from one line to the next, each time with other random shifts. That changes the given tables of Seebeck coefficients and conductivities by 3% or less, with a coefficient's size taken as at least 86 μV/K and at most 500.", "The undoped values hang on the gap, and the coefficient above all on the assumption that electrons and holes have the same relaxation time. At 900 K they hold only for a perfect crystal, since a real one's defects can outnumber so few carriers. At 300 and 600 K so few carriers cross the gap that they aren't given.", "The remaining notes are on the crystal's structure and ground state.", "The crystal's relaxation moved far from the starting structure."]}, "run_times": {"this_property": ["r²SCAN single point (14 atoms, 24 k-points): 12 s on 4 vCPUs (AMD EPYC).", "r²SCAN single point (14 atoms, 120 k-points): 12 s on 16 vCPUs (AMD EPYC).", "r²SCAN single point with band energies, 2 runs (14 atoms, 24 k-points): 17 s (bands at 74 k-points) and 19 s (bands at 85 k-points) on 16 vCPUs (AMD EPYC).", "r²SCAN+SOC single point with band energies, 3 runs (14 atoms, 24 k-points): from 63 s (bands at 39 k-points) to 3.4 min (bands at 194 k-points) on 16 vCPUs (Intel Xeon), summing to 6.2 min.", "r²SCAN+SOC single point with band energies, 13 runs (14 atoms, 24 k-points): from 2.6 min (bands at 249 k-points) to 11 min (bands at 250 k-points) on 16 vCPUs (Intel Xeon), summing to 87 min.", "BoltzTraP2, band interpolation and Boltzmann transport, 3 runs (14 atoms, 26 bands): from 44 s (1,797 irreducible k-points) to 4.0 min (3,577 irreducible k-points) on 4 vCPUs (AMD EPYC), summing to 6.2 min.", "BoltzTraP2, band interpolation and search for valleys (14 atoms, 26 bands, 335 irreducible k-points): 5 s on 4 vCPUs (AMD EPYC).", "Together these used 25 vCPU-hours."]}}